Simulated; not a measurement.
{"formula": "ZrSn(PO4)2", "space_group": "C2/m", "property": "elastic stiffness", "method": {"name": "r²SCAN, from the stresses under strains of about 1% with the atoms relaxed, at 0 K", "program": "dft", "known_error": "In our tests of r²SCAN on semiconductors and insulators without moments, the bulk modulus was typically 6% from the measured one (167 crystals), and the shear modulus 4%, mostly too high (57)."}, "notes": ["The constants are the independent ones, in Voigt's notation, with x along a and y in the plane of a and b.", "The first three moduli are a polycrystal's, as Hill's means of Reuss's and Voigt's bounds, and they give the sound speeds and the Debye temperature. The hydrostatic bulk modulus is a single crystal's, in the limit of zero pressure. The minimum conductivity is Cahill's estimate of what vibrations alone would carry in the same solid fully disordered, at high temperature, and isn't the crystal's.", "An elastically stable crystal can still have unstable vibrations.", "The values leave out spin–orbit coupling.", "The remaining notes are on the crystal's structure and ground state.", "The gap in r²SCAN is typically 20 to 30% too narrow, by our tests."], "caution": "Some of these results are doubtful; see the notes after them.", "structure": {"cell": {"a": 8.357, "b": 5.371, "c": 7.499, "beta": 89.8}, "sites": [["Zr", "2a", 0, 0, 0], ["Sn", "2c", 0, 0, 0.5], ["P", "4i", 0.356, 0, 0.77], ["O", "4i", 0.2334, 0, 0.923], ["O", "4i", 0.2837, 0, 0.5866], ["O", "8j", 0.0373, 0.2647, 0.2038]], "relaxed_in": "r²SCAN", "starting_structure": "a calculated one from the Alexandria database"}, "values": {"bulk_modulus_GPa": 64.3, "shear_modulus_GPa": 37.5, "young_modulus_GPa": 94.2, "poisson_ratio": 0.26, "elastically_stable": true, "elastic_constants_GPa": {"C11": 92.6, "C12": 49.9, "C13": 35.9, "C22": 190, "C23": 58.8, "C33": 106, "C44": 46.9, "C55": 36.3, "C66": 37.9, "C15": 24.1, "C25": 27.7, "C35": 16.6, "C46": 14.7}, "density_g_per_cm3": 3.95, "hydrostatic_bulk_modulus_GPa": 53.2, "bulk_modulus_bounds_GPa": [53.2, 75.3], "shear_modulus_bounds_GPa": [34.5, 40.5], "universal_anisotropy_index": 1.3, "bulk_over_shear_modulus": 1.71, "young_moduli_along_x_y_z_GPa": [67.6, 141, 82.5], "linear_compressibilities_along_x_y_z_per_TPa": [10.0, 2.27, 6.54], "longitudinal_sound_speed_km_per_s": 5.38, "transverse_sound_speed_km_per_s": 3.08, "mean_sound_speed_km_per_s": 3.43, "debye_temperature_K": 423, "minimum_lattice_thermal_conductivity_W_per_m_K": 1.1}, "ground_state": {"method": "r²SCAN", "program": "dft", "energy_above_hull_meV_per_atom": 59, "magnetic_order": "none"}, "notes_on_the_results": {"notes": ["The crystal is so anisotropic that its polycrystal's bulk modulus, and what follows from that, is only a rough guide."]}, "run_times": {"this_property": ["r²SCAN relaxation in a fixed cell for the elastic constants, 9 runs (12 atoms, 120 k-points): from 7 s (2 steps) to 19 s (6 steps) on 16 vCPUs (AMD EPYC), summing to 2.0 min."]}}